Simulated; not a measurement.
{"material": "amorphous ZrO₂ on monolayer MoSe₂", "family": "amorphous insulators on monolayer channels", "design": {"channel": "MoSe2", "host": "Zr", "guest": null, "share": 0.3, "nitrogen": 0}, "what": "one periodic stack of amorphous ZrO₂ and monolayer MoSe₂, with two interfaces", "formula": "Mo12Zr39H8O82Se24", "method": "A stack is periodic, with one perfect trigonal prismatic sheet of 12 formula units between the two faces of a film of the insulator. The film was melted and quenched alone by the learned potential PET-MAD, with every mass set to 25 u, and four hydrogens on each face, which extra anions balance (two H₂O in an oxide). Restraints kept it within 21 Å, the anions apart, and each hydrogen on an anion near its face. That potential, with D3's dispersion, laid the sheet on the film and set the stack's height. Then r²SCAN+rVV10 relaxed its atoms for up to about eight steps at Γ, and r²SCAN at one other k-point lined up the sheet and the film's middle by the potentials at their atoms. The insulator's edges are medians over 6 cells of the glass alone, which PET-MAD quenched and r²SCAN relaxed. They are from PBE0 with 1/ε∞ of exact exchange, in one snapshot of PET-MAD's zero-point and 300 K vibrations. The sheet is cut from the 2H crystal, as r²SCAN+rVV10 relaxes that. Its edges are the free sheet's in HSE06, each moved as spin–orbit coupling moves r²SCAN's. The code is our DFT code, but for the crystal, the spin–orbit shifts and the glass's ε∞, which are VASP's.", "check_against_measurements": {"summary": "This method failed its check, against 20 barriers for holes by photoemission on MoS₂ and WS₂ of one or more layers. A change of insulator was 1.31 eV off (root mean square), where 0.5 was allowed and predicting no change gives 1.28. The values were 1.0 eV off, and the worst, one each of TiO₂ and ZnO, 2.5 eV. Three changes of channel on silica were 0.95 eV off, against 0.57. Six conduction edges by internal photoemission were from 0.4 eV too low to 1.4 eV too high. These figures are from before hydrogen was tethered to the anions in the melt. The channel's gap, which the barrier for electrons subtracts, is unchecked, as are the density, the permittivity and the bonds.", "properties": {}}, "caveats": ["The barriers rest on the dipoles of the film's faces, which the potential and the assumed amount of hydrogen set, and the standard errors leave that out. The potential feels no long-range field, and nothing keeps a film unpolarised. So a stack's barriers are for the film's middle, between faces whose own can differ by 2 eV. An insulator that is grown on a sheet may meet it quite differently, and its screening of the sheet's gap isn't included.", "A stack has a gap if r²SCAN gives it over 0.3 eV at its one k-point. The others are averaged in, and the mean is unsound if they are the majority.", "By our own rule, a cell is partly crystallised if its cations' strongest Bragg peak is over half a perfect crystal's. Glassy ones have 0.15 to 0.4 of it, and some lie between.", "The hybrid's gaps of these glasses can miss those of real films by about 2 eV either way. Silica's is 9.9 eV against a measured 8.9 (Afanas'ev and Stesmans, 2000).", "The quick quench leaves defects in some films, such as molecules of water, or silicon with under four anions."], "this_stack": {"electron_barrier_ev": 1.34, "hole_barrier_ev": 2.309, "r2scan_gap_at_one_k_point_ev": 1.963}, "mean_of_all_stacks": {"electron_barrier_ev": 1.47, "hole_barrier_ev": 2.178, "percent_with_a_gap": 100.0}, "partly_crystallised": false, "strongest_bragg_peak_of_the_cations": 0.392, "closest_pair_across_without_hydrogen": {"atoms": "Se–O", "angstrom": 2.9}, "hydrogens_on_no_anion": 0, "oxygens_with_two_or_more_hydrogens": 0, "quench_ps": 14.4, "structure_from_learned_potential": {"lattice_angstrom": [[11.46, 0.0, 0.0], [-5.73, 9.924, 0.0], [0.0, 0.0, 23.599]], "sites_fractional": [["Mo", 0.1542, 0.6447, 0.0663], ["Se", 0.8202, 0.3099, 0.9956], ["Se", 0.8219, 0.3115, 0.1343], ["Mo", 0.3205, 0.9784, 0.0661], ["Se", 0.9891, 0.6449, 0.9949], ["Se", 0.9861, 0.6449, 0.1354], ["Mo", 0.1554, 0.1447, 0.0639], ["Se", 0.8212, 0.8105, 0.9937], ["Se", 0.8217, 0.8127, 0.1342], ["Mo", 0.3209, 0.4771, 0.0654], ["Se", 0.9883, 0.1449, 0.9933], ["Se", 0.987, 0.1441, 0.1313], ["Mo", 0.4872, 0.8105, 0.0663], ["Se", 0.1575, 0.4811, 0.9955], ["Se", 0.1532, 0.4763, 0.1356], ["Mo", 0.4883, 0.3118, 0.0654], ["Se", 0.1553, 0.9775, 0.9946], ["Se", 0.1526, 0.9787, 0.1353], ["Mo", 0.6553, 0.6452, 0.0651], ["Se", 0.3228, 0.3126, 0.9945], ["Se", 0.3205, 0.3099, 0.1352], ["Mo", 0.82, 0.9768, 0.0633], ["Se", 0.4874, 0.6451, 0.9953], ["Se", 0.4874, 0.642, 0.1351], ["Mo", 0.6522, 0.1425, 0.0652], ["Se", 0.3209, 0.8114, 0.9966], ["Se", 0.3208, 0.8115, 0.1365], ["Mo", 0.8215, 0.4795, 0.0647], ["Se", 0.4864, 0.1438, 0.9955], ["Se", 0.4882, 0.1455, 0.1358], ["Mo", 0.988, 0.8117, 0.0646], ["Se", 0.6542, 0.4793, 0.9952], ["Se", 0.6561, 0.4791, 0.1352], ["Mo", 0.9898, 0.3122, 0.0638], ["Se", 0.6503, 0.975, 0.9951], ["Se", 0.6558, 0.9779, 0.1354], ["O", 0.0235, 0.6067, 0.6206], ["Zr", 0.8447, 0.2848, 0.7045], ["Zr", 0.8634, 0.0507, 0.433], ["O", 0.1615, 0.8377, 0.7778], ["O", 0.8926, 0.1609, 0.6518], ["O", 0.2251, 0.3332, 0.4982], ["O", 0.8016, 0.4412, 0.7087], ["O", 0.5229, 0.9594, 0.5937], ["O", 0.3634, 0.6224, 0.6388], ["O", 0.7731, 0.0931, 0.871], ["Zr", 0.0698, 0.3842, 0.5022], ["O", 0.0325, 0.409, 0.8767], ["Zr", 0.7613, 0.8169, 0.5545], ["O", 0.3351, 0.605, 0.2627], ["O", 0.6928, 0.8559, 0.4004], ["Zr", 0.346, 0.9932, 0.6571], ["Zr", 0.6189, 0.3082, 0.5806], ["O", 0.6799, 0.6668, 0.3357], ["O", 0.2918, 0.6255, 0.7511], ["Zr", 0.2367, 0.4772, 0.6969], ["Zr", 0.5171, 0.8099, 0.6486], ["Zr", 0.843, 0.2874, 0.8707], ["O", 0.1975, 0.9182, 0.3728], ["O", 0.184, 0.4889, 0.4241], ["Zr", 0.7668, 0.8741, 0.3055], ["O", 0.7603, 0.9718, 0.5104], ["O", 0.9916, 0.5145, 0.5007], ["Zr", 0.5044, 0.5899, 0.2791], ["O", 0.0309, 0.049, 0.6801], ["Zr", 0.0673, 0.1217, 0.2982], ["Zr", 0.8331, 0.9867, 0.6987], ["Zr", 0.2991, 0.7807, 0.7895], ["O", 0.8393, 0.4102, 0.4012], ["O", 0.968, 0.2629, 0.4378], ["O", 0.7041, 0.3855, 0.5007], ["O", 0.6333, 0.9407, 0.3078], ["Zr", 0.6161, 0.6519, 0.4207], ["O", 0.2548, 0.1486, 0.3091], ["O", 0.9689, 0.8894, 0.3035], ["Zr", 0.1294, 0.676, 0.5508], ["O", 0.4406, 0.5168, 0.3663], ["O", 0.1086, 0.263, 0.237], ["Zr", 0.3118, 0.2099, 0.5178], ["Zr", 0.2818, 0.3742, 0.4066], ["O", 0.739, 0.2507, 0.6232], ["Zr", 0.0661, 0.1821, 0.6119], ["O", 0.7119, 0.3649, 0.8778], ["Zr", 0.7476, 0.0978, 0.5748], ["Zr", 0.0877, 0.8797, 0.4423], ["O", 0.9328, 0.3267, 0.2928], ["O", 0.205, 0.0026, 0.5051], ["O", 0.6424, 0.7507, 0.2427], ["O", 0.5258, 0.2686, 0.7837], ["O", 0.639, 0.8075, 0.7172], ["O", 0.2144, 0.1303, 0.595], ["O", 0.6544, 0.779, 0.8335], ["O", 0.3908, 0.746, 0.3715], ["Zr", 0.7073, 0.4242, 0.7868], ["Zr", 0.2791, 0.7239, 0.2985], ["O", 0.7581, 0.0836, 0.7442], ["O", 0.3086, 0.3605, 0.7206], ["Zr", 0.0783, 0.9196, 0.5808], ["Zr", 0.6626, 0.2446, 0.435], ["O", 0.7858, 0.6123, 0.8302], ["Zr", 0.3641, 0.1102, 0.3603], ["O", 0.8892, 0.726, 0.7221], ["Zr", 0.8642, 0.6065, 0.6538], ["O", 0.269, 0.8789, 0.5803], ["O", 0.9542, 0.6988, 0.4039], ["Zr", 0.7202, 0.7108, 0.7709], ["Zr", 0.4277, 0.9722, 0.5137], ["Zr", 0.6647, 0.9512, 0.8144], ["O", 0.8138, 0.3153, 0.7908], ["O", 0.6522, 0.1433, 0.5148], ["O", 0.4488, 0.3853, 0.5599], ["O", 0.6153, 0.5155, 0.7425], ["O", 0.5635, 0.7004, 0.5787], ["O", 0.8551, 0.5724, 0.2926], ["O", 0.8922, 0.0175, 0.2414], ["O", 0.498, 0.8622, 0.4707], ["O", 0.9903, 0.9796, 0.4412], ["O", 0.2829, 0.0793, 0.7221], ["O", 0.1107, 0.6042, 0.3417], ["Zr", 0.0168, 0.7449, 0.3151], ["Zr", 0.3317, 0.6829, 0.4513], ["O", 0.2224, 0.6738, 0.8613], ["O", 0.5456, 0.4428, 0.2697], ["O", 0.5711, 0.2624, 0.3573], ["O", 0.1638, 0.7827, 0.2602], ["O", 0.0386, 0.3878, 0.7079], ["O", 0.3332, 0.2261, 0.4265], ["Zr", 0.0679, 0.9143, 0.7351], ["O", 0.8762, 0.7732, 0.6076], ["O", 0.2404, 0.58, 0.5327], ["O", 0.4228, 0.9705, 0.3159], ["O", 0.4051, 0.8809, 0.6975], ["O", 0.9663, 0.0041, 0.5642], ["O", 0.1299, 0.8796, 0.6593], ["Zr", 0.6799, 0.4677, 0.3285], ["O", 0.2064, 0.3805, 0.6109], ["O", 0.4836, 0.2033, 0.652], ["O", 0.4509, 0.1588, 0.5372], ["Zr", 0.0056, 0.4037, 0.3664], ["O", 0.748, 0.6923, 0.4887], ["O", 0.1385, 0.3001, 0.3501], ["O", 0.8896, 0.9193, 0.7694], ["O", 0.4435, 0.5845, 0.473], ["Zr", 0.3872, 0.5205, 0.5625], ["O", 0.7206, 0.1163, 0.4073], ["O", 0.7028, 0.493, 0.6088], ["O", 0.4662, 0.0586, 0.4287], ["O", 0.0065, 0.7503, 0.518], ["O", 0.9049, 0.0621, 0.3495], ["O", 0.2455, 0.7919, 0.4767], ["O", 0.4819, 0.9151, 0.8176], ["O", 0.9524, 0.2319, 0.5522], ["O", 0.6738, 0.51, 0.4134], ["Zr", 0.8448, 0.5674, 0.4672], ["Zr", 0.556, 0.9433, 0.3816], ["Zr", 0.4233, 0.2765, 0.7188], ["O", 0.7232, 0.9263, 0.6224], ["H", 0.9824, 0.3075, 0.2641], ["H", 0.182, 0.3513, 0.2466], ["H", 0.4906, 0.0066, 0.2864], ["H", 0.8565, 0.0747, 0.2307], ["H", 0.1081, 0.5015, 0.8705], ["H", 0.6305, 0.3284, 0.8999], ["H", 0.7863, 0.6194, 0.8708], ["H", 0.2321, 0.7154, 0.8978]]}, "structure_after_r2scan": {"lattice_angstrom": [[11.46, 0.0, 0.0], [-5.73, 9.924, 0.0], [0.0, 0.0, 23.599]], "sites_fractional": [["Mo", 0.1633, 0.6155, 0.0635], ["Se", 0.8282, 0.2813, 0.9938], ["Se", 0.8315, 0.2807, 0.133], ["Mo", 0.3297, 0.9481, 0.0638], ["Se", 0.9967, 0.6155, 0.9929], ["Se", 0.9964, 0.6155, 0.1344], ["Mo", 0.1638, 0.1145, 0.0617], ["Se", 0.8285, 0.7801, 0.9928], ["Se", 0.8315, 0.7844, 0.1346], ["Mo", 0.3294, 0.4473, 0.0636], ["Se", 0.9967, 0.1143, 0.9909], ["Se", 0.9982, 0.1157, 0.1305], ["Mo", 0.4958, 0.7807, 0.0649], ["Se", 0.1669, 0.4511, 0.9927], ["Se", 0.1618, 0.448, 0.1332], ["Mo", 0.496, 0.2808, 0.0644], ["Se", 0.1633, 0.9462, 0.9924], ["Se", 0.1624, 0.9491, 0.1336], ["Mo", 0.6633, 0.6163, 0.0651], ["Se", 0.3317, 0.2826, 0.9926], ["Se", 0.3278, 0.2793, 0.1341], ["Mo", 0.8294, 0.9481, 0.0624], ["Se", 0.4969, 0.6154, 0.994], ["Se", 0.4937, 0.6116, 0.1348], ["Mo", 0.6612, 0.1125, 0.0634], ["Se", 0.3309, 0.7817, 0.9935], ["Se", 0.3289, 0.7818, 0.1349], ["Mo", 0.8304, 0.4497, 0.0638], ["Se", 0.4956, 0.1146, 0.9932], ["Se", 0.4964, 0.1139, 0.1346], ["Mo", 0.996, 0.7815, 0.0633], ["Se", 0.6615, 0.4501, 0.9956], ["Se", 0.6641, 0.4483, 0.1351], ["Mo", 0.9989, 0.2825, 0.0616], ["Se", 0.6597, 0.945, 0.9932], ["Se", 0.6642, 0.9483, 0.1343], ["O", 0.024, 0.6186, 0.622], ["Zr", 0.8426, 0.2909, 0.7041], ["Zr", 0.8603, 0.0592, 0.4338], ["O", 0.1584, 0.8499, 0.7788], ["O", 0.8845, 0.1641, 0.6509], ["O", 0.2238, 0.3434, 0.4987], ["O", 0.8104, 0.4551, 0.7111], ["O", 0.5177, 0.9663, 0.5938], ["O", 0.3593, 0.6297, 0.6385], ["O", 0.767, 0.0909, 0.8696], ["Zr", 0.0667, 0.3926, 0.5028], ["O", 0.046, 0.3894, 0.8718], ["Zr", 0.7576, 0.8238, 0.5555], ["O", 0.331, 0.6117, 0.263], ["O", 0.6883, 0.8637, 0.401], ["Zr", 0.3437, 0.0048, 0.6576], ["Zr", 0.6164, 0.3188, 0.5811], ["O", 0.6761, 0.6734, 0.3358], ["O", 0.291, 0.6349, 0.7498], ["Zr", 0.2361, 0.4835, 0.697], ["Zr", 0.511, 0.8169, 0.6498], ["Zr", 0.8522, 0.2867, 0.8693], ["O", 0.1951, 0.9279, 0.3737], ["O", 0.1799, 0.4976, 0.4246], ["Zr", 0.7628, 0.8814, 0.306], ["O", 0.7567, 0.9792, 0.5115], ["O", 0.9879, 0.5223, 0.5026], ["Zr", 0.5003, 0.5966, 0.2779], ["O", 0.029, 0.0624, 0.682], ["Zr", 0.0626, 0.1318, 0.299], ["Zr", 0.8283, 0.993, 0.6986], ["Zr", 0.2902, 0.7839, 0.79], ["O", 0.8382, 0.4187, 0.4033], ["O", 0.966, 0.2705, 0.4385], ["O", 0.6993, 0.3946, 0.5012], ["O", 0.6306, 0.9503, 0.3084], ["Zr", 0.6135, 0.6591, 0.4207], ["O", 0.2496, 0.158, 0.3115], ["O", 0.9646, 0.8982, 0.3053], ["Zr", 0.1272, 0.6849, 0.5514], ["O", 0.4366, 0.5254, 0.3657], ["O", 0.1026, 0.2705, 0.2368], ["Zr", 0.3094, 0.2186, 0.5178], ["Zr", 0.2785, 0.3835, 0.4066], ["O", 0.7358, 0.2601, 0.6235], ["Zr", 0.062, 0.1903, 0.6125], ["O", 0.7426, 0.3859, 0.8782], ["Zr", 0.7419, 0.1039, 0.575], ["Zr", 0.0849, 0.8881, 0.4431], ["O", 0.9289, 0.3372, 0.2935], ["O", 0.204, 0.0115, 0.5054], ["O", 0.6388, 0.7597, 0.2432], ["O", 0.5351, 0.2779, 0.7852], ["O", 0.6342, 0.8144, 0.7191], ["O", 0.2103, 0.1387, 0.5952], ["O", 0.6524, 0.7825, 0.8341], ["O", 0.3856, 0.7562, 0.3719], ["Zr", 0.7155, 0.4332, 0.7897], ["Zr", 0.2762, 0.732, 0.2982], ["O", 0.7509, 0.0875, 0.7434], ["O", 0.3162, 0.3754, 0.7219], ["Zr", 0.0763, 0.9284, 0.5817], ["Zr", 0.6597, 0.2534, 0.4357], ["O", 0.7908, 0.6255, 0.8305], ["Zr", 0.3619, 0.1197, 0.3607], ["O", 0.8896, 0.7396, 0.7223], ["Zr", 0.8645, 0.6169, 0.6554], ["O", 0.2635, 0.8877, 0.5815], ["O", 0.952, 0.7075, 0.4048], ["Zr", 0.7193, 0.7172, 0.7715], ["Zr", 0.4228, 0.9811, 0.5142], ["Zr", 0.6564, 0.9505, 0.8133], ["O", 0.8155, 0.3178, 0.7905], ["O", 0.6486, 0.1519, 0.5152], ["O", 0.4479, 0.3939, 0.5599], ["O", 0.6194, 0.5215, 0.7439], ["O", 0.5603, 0.7066, 0.5795], ["O", 0.8541, 0.5824, 0.2932], ["O", 0.887, 0.0246, 0.2426], ["O", 0.4942, 0.8713, 0.4713], ["O", 0.9879, 0.9886, 0.4427], ["O", 0.2838, 0.0923, 0.7234], ["O", 0.1087, 0.6139, 0.3421], ["Zr", 0.0146, 0.7549, 0.3156], ["Zr", 0.3294, 0.6922, 0.4518], ["O", 0.189, 0.6658, 0.8567], ["O", 0.5443, 0.4513, 0.269], ["O", 0.5689, 0.2726, 0.3583], ["O", 0.1617, 0.7937, 0.2612], ["O", 0.0377, 0.3886, 0.7068], ["O", 0.3312, 0.2369, 0.4272], ["Zr", 0.0667, 0.9292, 0.7369], ["O", 0.875, 0.7826, 0.6084], ["O", 0.2377, 0.5887, 0.5329], ["O", 0.421, 0.9813, 0.3165], ["O", 0.4003, 0.8904, 0.6974], ["O", 0.9618, 0.0118, 0.5661], ["O", 0.128, 0.8934, 0.6607], ["Zr", 0.6777, 0.477, 0.328], ["O", 0.2064, 0.3878, 0.6113], ["O", 0.483, 0.2152, 0.6535], ["O", 0.4469, 0.1664, 0.5395], ["Zr", 0.0028, 0.4135, 0.3668], ["O", 0.7461, 0.7016, 0.4889], ["O", 0.1336, 0.31, 0.3506], ["O", 0.8856, 0.9291, 0.7703], ["O", 0.4399, 0.5922, 0.4725], ["Zr", 0.3846, 0.5282, 0.5625], ["O", 0.717, 0.1244, 0.4081], ["O", 0.7031, 0.5024, 0.6107], ["O", 0.4627, 0.0684, 0.4296], ["O", 0.0038, 0.7589, 0.519], ["O", 0.9007, 0.0702, 0.3507], ["O", 0.2416, 0.7998, 0.4776], ["O", 0.4725, 0.9115, 0.8192], ["O", 0.9497, 0.2407, 0.5529], ["O", 0.6712, 0.5182, 0.4137], ["Zr", 0.8425, 0.5763, 0.4681], ["Zr", 0.5531, 0.9519, 0.3817], ["Zr", 0.4289, 0.2888, 0.7218], ["O", 0.7155, 0.9314, 0.623], ["H", 0.9725, 0.3162, 0.2628], ["H", 0.1741, 0.3606, 0.2455], ["H", 0.4876, 0.0177, 0.2865], ["H", 0.8505, 0.0795, 0.2295], ["H", 0.11, 0.4866, 0.8671], ["H", 0.701, 0.4005, 0.9112], ["H", 0.7976, 0.6419, 0.8707], ["H", 0.1417, 0.6926, 0.8826]]}, "definitions": "The barrier for holes is the channel's valence edge less the insulator's, and that for electrons is the insulator's conduction edge less the channel's. By our own rule, the glass's valence edge passes over one filled level for every 20 anions, which in oxides usually puts it 0.2 to 0.7 eV under the highest, and with nitrogen can put it further. Its conduction edge passes over up to as many empty levels that are spread over fewer than ten atoms.", "run_times": ["r²SCAN and HSE06 on the channel in our DFT code, 2 runs (3 to 12 atoms): 10 to 58 s each on 16 vCPUs (AMD EPYC).", "melt, quench and vibrations of the glass with PET-MAD, 6 runs (99 atoms): 888 to 1,535 s each on 4 vCPUs (AMD EPYC, Intel Xeon).", "r²SCAN relaxation of the glass in our DFT code, 6 runs (99 atoms): 70 to 394 s each on 16 vCPUs (AMD EPYC, Intel Xeon).", "levels of the glass in our DFT code, once with HSE06 and twice with dielectric-dependent PBE0, 6 runs (99 atoms): 195 to 486 s each on 16 vCPUs (AMD EPYC, Intel Xeon).", "melt and quench of the film with PET-MAD, 16 runs (129 atoms): 1,413 to 2,103 s each on 4 vCPUs (AMD EPYC).", "relaxation of the sheet on the film with PET-MAD and D3, 16 runs (165 atoms): 474 to 759 s each on 4 vCPUs (AMD EPYC).", "r²SCAN+rVV10 relaxation of the stack in our DFT code, 16 runs (165 atoms): 70 to 221 s each on 16 vCPUs (AMD EPYC)."]}